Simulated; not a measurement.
{"formula": "CoTi2O2(PO4)2", "space_group": "P2_1/c", "property": "vacancy", "of": {"defect": "P vacancy", "charge": 0}, "method": {"name": "r²SCAN+U (U = 2.3 eV on Co and 1.4 eV on Ti) supercell, relaxed in a fixed cell", "program": "dft", "known_error": ""}, "notes": ["It is in a ferromagnetic supercell of 90 atoms that repeats every 10.4 Å.", "No start put an electron or a hole on a chosen atom, so a lower state in which one is trapped may have been missed.", "In the compound the chemical potential of P is at most its element's, and wherever it is lower, the vacancy costs less by as much.", "Only the neutral defect was calculated, though in a crystal with a gap a charged one may cost less.", "The remaining notes are on the crystal's structure and ground state.", "In our tests on oxides, the gap in r²SCAN with a U missed measured ones by 0.5 eV on average, and was about as often too wide as too narrow.", "r²SCAN+U can choose the wrong magnetic order, or give one to a crystal that really has none."], "caution": "Some of these results are doubtful; see the notes after them.", "structure": {"cell": {"a": 7.364, "b": 7.393, "c": 7.298, "beta": 119.11}, "sites": [["Co", "2a", 0, 0, 0], ["Ti", "4e", 0.267, 0.2231, 0.791], ["P", "4e", 0.2463, 0.6239, 0.9963], ["O", "4e", 0.0574, 0.7495, 0.4081], ["O", "4e", 0.2235, 0.0027, 0.3182], ["O", "4e", 0.2327, 0.1629, 1.0039], ["O", "4e", 0.2576, 0.5111, 0.1775], ["O", "4e", 0.4411, 0.7401, 0.0746]], "relaxed_in": "r²SCAN+U (U = 2.3 eV on Co and 1.4 eV on Ti)", "starting_structure": "a calculated one from the Materials Project"}, "values": {"formation_energy_with_its_atom_put_in_its_element_eV": 12.88, "the_same_with_no_atom_moved_eV": 16.58, "element_as": "black P (space group Cmce; measured enthalpies usually start from red P or else from white P, which lies higher)", "change_of_net_moment_muB": 1.0}, "ground_state": {"method": "r²SCAN+U", "program": "dft", "energy_above_hull_meV_per_atom": 0, "magnetic_order": "ferromagnetic", "kind_of_order_is_decided_in_this_method": false}, "notes_on_the_results": {"notes": ["Those differ slightly, which adds to the error of any difference between the runs, and can by itself fail a check.", "Relaxing moves the nearest atoms: 4 O by between 0.64 Å inwards and 0.23 Å outwards. That counts only the distance from the site, and the whole move is up to 1.60 Å. The distances that shorten by 0.4 Å or more, to under 3.6 Å, are 2 O–O from 2.51 to 1.34 Å, 1 O–Ti from 4.27 to 3.02 Å, 1 O–Ti from 4.43 to 3.11 Å, 1 Co–O from 3.35 to 2.90 Å, 1 O–P from 3.83 to 3.37 Å, 1 O–O from 4.49 to 2.93 Å and 2 more, which may include new bonds.", "The crystal's gap in r²SCAN+U is 3.12 eV, and the vacancy leaves 1.0 empty states in it, about 1.0 eV above the valence band. Its filled levels lie up to about 0.1 eV above the valence band.", "A learned potential (PET-OMat) gave DFT its first guess. It also pushed the atoms around this vacancy to look for other minima, and the lowest that it reached in that way led DFT to the form that counts. Such a search can miss a still lower one. Ten further starting structures for DFT had a new bond or two between the vacancy's anions, or one anion moved into the empty site. Those gave no clearly lower form. Also relaxed: the same site from a starting structure with an anion in the empty site, 0.29 eV higher (its largest move is O's 1.89 Å, its shortest new contact is O–O at 1.33 Å and its highest filled level lies about 0.5 eV above the valence band); the same site from a starting structure with bonded anions, 0.34 eV higher (its largest move is O's 1.06 Å, its shortest new contact is O–O at 1.28 Å and its highest filled level lies about 0.8 eV above the valence band); the same site from a starting structure with bonded anions, 0.35 eV higher (its largest move is O's 1.23 Å and its shortest new contact is O–O at 1.21 Å); the same site from a starting structure with an anion in the empty site, 0.37 eV higher; the same site from a starting structure with an anion in the empty site, 0.43 eV higher; the same site from a starting structure with bonded anions, 0.61 eV higher; the same site from its first guess, 0.85 eV higher; the same site from a starting structure with bonded anions, 0.95 eV higher; the same site from a starting structure with bonded anions, 0.98 eV higher; the same site from a starting structure with bonded anions, 1.08 eV higher; the same site from the undistorted crystal, 2.59 eV higher.", "The remaining notes are on the crystal's structure and ground state.", "The magnetic order is undecided, since the lowest states are too close to rank with confidence."]}, "run_times": {"this_property": ["The learned potential PET-OMat, relaxations of a supercell with a vacancy (89 atoms, 1 defect position): 3.6 min on 16 vCPUs (AMD EPYC).", "r²SCAN+U relaxation in a fixed cell, 14 runs (8 k-points, spin-polarised): from 2.5 min (90 atoms, 6 steps) to 14 min (89 atoms, 18 steps) on 16 vCPUs (AMD EPYC), summing to 1.8 h.", "r²SCAN+U single point, 3 runs (spin-polarised): from 14 s (30 atoms, 24 k-points) to 2.5 min (89 atoms, 3×3×3 k-mesh) on 16 vCPUs (AMD EPYC), summing to 3.4 min.", "r²SCAN+U single point, with its SCF unconverged (89 atoms, 8 k-points, spin-polarised): 11 min on 16 vCPUs (AMD EPYC).", "r²SCAN+U single point (89 atoms, 8 k-points, spin-polarised): 24 min on 32 vCPUs (Intel Xeon).", "Together these used 47 vCPU-hours.", "Its runs, timed or not, include those on the perfect crystal, but not any shared ones behind its element's energy."]}}